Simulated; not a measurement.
{"series": "CH3CHCHC(CH3)O*, on the clean faces of conductors", "what_changes": "the face", "about": "These values are gathered from the members' own records, and the series may have further members that aren't given here. A pair of members is compared in the methods that have both. The methods disagree on it if two put it in opposite orders, each by more than any stated margin, and it's otherwise too close to tell if one is within that margin. Signs are counted likewise. A percentage is null where the mean size is within the margin. Agreement between methods doesn't show that they're right.", "quantities": [{"quantity": "the energy of CH3CHCHC(CH3)O(g) → CH3CHCHC(CH3)O*, in eV", "methods_and_checks": ["Plane-wave PAW DFT. rev-vdW-DF2 made the structures and vibrations, from starts that learned potentials proposed, and r²SCAN+rVV10, optB88-vdW and RPBE are single points on those structures. optB88-vdW is close kin to rev-vdW-DF2, so their agreement shows little, and RPBE has no dispersion, so it binds large fragments too weakly. A star marks what is adsorbed. Each fragment is alone in its cell on a clean face, where a film that grows is crowded and rough. Energies are electronic, with no zero-point energy unless they say so. Against 9 binding energies of H, O and small molecules on Ru, Rh and Ir, derived from measurements, the mean absolute error was 0.33 eV (29% of the mean size) in rev-vdW-DF2, 0.49 (43%) in r²SCAN+rVV10, 0.33 (29%) in optB88-vdW and 0.29 (25%) in RPBE. In rev-vdW-DF2, all of them were too strong. RPBE's error is mostly that of NH₃ and two alkanes, which it binds too weakly or not at all. In rev-vdW-DF2, 7 differences between them of over 0.2 eV (0.61 on average) were 25% off, and 100% had the right sign. So rev-vdW-DF2 missed our pass mark (0.2 eV and 25%, with differences under 50% off and 85% right in sign). Trends between faces are barely tested. No measured case had a halogen, a precursor or a large ligand, or was on Mo or a compound."], "members": [{"member": "Al₃Sc(111)", "rev-vdW-DF2": -2.26, "r²SCAN+rVV10": -2.39, "optB88-vdW": -2.3, "RPBE": -0.78}, {"member": "CoSi(100)", "rev-vdW-DF2": -2.2, "r²SCAN+rVV10": -2.44, "optB88-vdW": -2.19, "RPBE": -0.68}, {"member": "CoSi₂(110)", "rev-vdW-DF2": -2.16, "r²SCAN+rVV10": -2.42, "optB88-vdW": -2.19, "RPBE": -0.71}, {"member": "CoSi₂(111)", "rev-vdW-DF2": -1.66, "r²SCAN+rVV10": -2.07, "optB88-vdW": -1.6, "RPBE": -0.24}, {"member": "IrAl(110)", "rev-vdW-DF2": -1.92, "r²SCAN+rVV10": -2.16, "optB88-vdW": -1.87, "RPBE": -0.39}, {"member": "Mo(110)", "rev-vdW-DF2": -3.06, "r²SCAN+rVV10": -3.42, "optB88-vdW": -2.95, "RPBE": -1.27}, {"member": "NiAl(100)", "rev-vdW-DF2": -3.36, "r²SCAN+rVV10": -3.65, "optB88-vdW": -3.45, "RPBE": -2.1}, {"member": "NiAl(110)", "rev-vdW-DF2": -1.34, "r²SCAN+rVV10": -1.58, "optB88-vdW": -1.33, "RPBE": 0.26}, {"member": "Ni₂Al₃(10-11)", "rev-vdW-DF2": -3.18, "r²SCAN+rVV10": -3.41, "optB88-vdW": -3.27, "RPBE": -2.0}, {"member": "RhAl(110)", "rev-vdW-DF2": -1.73, "r²SCAN+rVV10": -1.94, "optB88-vdW": -1.72, "RPBE": -0.23}, {"member": "RuAl(100)", "rev-vdW-DF2": -2.71, "r²SCAN+rVV10": -2.69, "optB88-vdW": -2.83, "RPBE": -1.6}, {"member": "RuAl(110)", "rev-vdW-DF2": -2.45, "r²SCAN+rVV10": -2.69, "optB88-vdW": -2.39, "RPBE": -0.85}, {"member": "η₂-CuAl(001)", "rev-vdW-DF2": -2.83, "r²SCAN+rVV10": -2.99, "optB88-vdW": -2.98, "RPBE": -1.59}, {"member": "θ-CuAl₂(001)", "rev-vdW-DF2": -2.37, "r²SCAN+rVV10": -2.66, "optB88-vdW": -2.46, "RPBE": -1.19}, {"member": "θ-CuAl₂(101)", "rev-vdW-DF2": -1.79, "r²SCAN+rVV10": -2.16, "optB88-vdW": -1.84, "RPBE": -0.54}], "agreement": {"margin": 0.05, "all methods but RPBE": {"on_each_member's_sign": {"agree": 15, "disagree": 0}, "on_each_pair's_order": {"agree": 95, "disagree": 2, "too_close_to_tell": 8}}, "all methods": {"on_each_member's_sign": {"agree": 14, "disagree": 1}, "on_each_pair's_order": {"agree": 93, "disagree": 5, "too_close_to_tell": 7}}, "r²SCAN+rVV10 against rev-vdW-DF2": {"on_each_member's_sign": {"agree": 15, "disagree": 0}, "on_each_pair's_order": {"agree": 96, "disagree": 1, "too_close_to_tell": 8}, "mean_difference": -0.243, "mean_absolute_difference_as_percent_of_the_mean_size": 10.5, "mean_absolute_difference_in_changes_between_members_as_percent_of_their_mean_size": 16.1}, "optB88-vdW against rev-vdW-DF2": {"on_each_member's_sign": {"agree": 15, "disagree": 0}, "on_each_pair's_order": {"agree": 101, "disagree": 1, "too_close_to_tell": 3}, "mean_difference": -0.0233, "mean_absolute_difference_as_percent_of_the_mean_size": 2.8, "mean_absolute_difference_in_changes_between_members_as_percent_of_their_mean_size": 12.6}, "RPBE against rev-vdW-DF2": {"on_each_member's_sign": {"agree": 14, "disagree": 1}, "on_each_pair's_order": {"agree": 98, "disagree": 4, "too_close_to_tell": 3}, "mean_difference": 1.41, "mean_absolute_difference_as_percent_of_the_mean_size": 60.3, "mean_absolute_difference_in_changes_between_members_as_percent_of_their_mean_size": 32.0}}}]}